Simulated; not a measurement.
{"formula": "ScV3O9", "space_group": "C2/c", "property": "band gap", "method": {"name": "HSE06, without phonons or spin–orbit coupling, but for the values that name the coupling", "program": "dft"}, "notes": ["HSE06's band edges were sought on its k-mesh, at points where the ground state's bands lie at or near their edges, and where its own levels pointed to a narrower gap. So a place that symmetry doesn't fix is usually taken from those bands, and is only rough.", "Coordinates of k are in the reciprocal axes of the conventional cell."], "values": {"band_gap_eV": 4.11, "gap_type": "indirect", "valence_top_at": "near k = (0, 0.36, 0)", "conduction_bottom_at": "Γ", "least_direct_gap_eV": 4.15, "least_direct_gap_at": "Γ", "band_gap_with_spin_orbit_eV": 4.11}, "structure": {"cell": {"a": 14.39, "b": 7.134, "c": 10.293, "beta": 125.99}, "sites": [["Sc", "4c", 0.25, 0.25, 0], ["V", "4e", 0, 0.4683, 0.25], ["V", "8f", 0.1172, 0.1023, 0.1774], ["O", "4a", 0, 0, 0], ["O", "8f", 0.0698, 0.3236, 0.1935], ["O", "8f", 0.0976, 0.3986, 0.9019], ["O", "8f", 0.1575, 0.0309, 0.8341], ["O", "8f", 0.2251, 0.1281, 0.1627]], "relaxed_in": "r²SCAN", "starting_structure": "a calculated one from the Alexandria database"}, "ground_state": {"method": "r²SCAN", "program": "dft", "energy_above_hull_meV_per_atom": 0, "band_gap_eV": 2.97, "magnetic_order": "none"}, "notes_on_the_results": {"notes": ["Spin–orbit coupling doesn't change the gap in r²SCAN on this structure, and so is taken not to change HSE06's."], "on_the_method": {"known_error": "In our tests on 35 oxides of early transition metals to which it gave over 4 eV, HSE06's gap was always wider than the measured one, mostly an edge of absorption, by 1.0 eV on average."}}, "run_times": {"this_property": ["HSE06 single point with band energies (26 atoms, 30 k-points, bands at 3 k-points): 40 s on 16 vCPUs (AMD EPYC).", "r²SCAN+SOC single point with band energies (26 atoms, 24 k-points, with a search for the band edges over many further k-points): 22 s on 16 vCPUs (AMD EPYC).", "Together these used 17 vCPU-minutes.", "Of these, the runs added for a study of the band edges with spin–orbit coupling (methods run: r²SCAN+SOC) used 5.9 vCPU-minutes.", "A calculation may also rest on runs that weren't added for it."]}}